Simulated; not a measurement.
{"material": "amorphous Ga₃₄In₃₃Zn₃₃ oxide", "nominal_atomic_percent": {"Ga": 14.56, "In": 14.13, "O": 57.17, "Zn": 14.13}, "how_its_cells_were_made": "The learned potential PET-MAD-S 1.6 cooled 6 melts of about 99 atoms (starting temperature 3100 to 3500 K) at 68 to 77 K/ps, with its pressure corrected to DFT's, to 45% of their starting temperature, and then to 300 K in a few ps. VASP, in r²SCAN+rVV10 without spin, then relaxed each glass's atoms and volume at 0 K. Springs kept the hot anions from pairing. So fast a quench leaves more disorder than a real glass has, and the composition may really crystallise or unmix.", "cell": "Number 1 of 6. One cell's values scatter about the glass's.", "atoms_in_the_cell": {"Ga": 14, "In": 14, "O": 56, "Zn": 14}, "structure": {"method": "A learned potential's quench, last relaxed in r²SCAN+rVV10 by our DFT code.", "cubic_cell_side_angstrom": 10.661, "positions_angstrom": {"Ga": [[3.13, 7.49, 3.86], [0.07, 5.33, 0.31], [6.69, 9.22, 6.36], [5.05, 3.29, 0.74], [5.78, 6.0, 9.46], [2.63, 4.67, 1.61], [2.32, 1.78, 10.17], [4.63, 7.45, 1.24], [2.84, 8.56, 9.54], [2.98, 5.15, 9.6], [9.97, 2.32, 9.61], [7.19, 7.51, 3.35], [9.01, 0.6, 7.22], [7.31, 1.22, 2.11]], "In": [[3.66, 0.21, 7.1], [2.9, 2.28, 3.79], [4.98, 0.05, 10.54], [5.01, 5.0, 3.67], [9.32, 3.18, 5.65], [9.82, 10.19, 0.11], [2.13, 10.06, 1.87], [6.48, 2.0, 8.5], [8.01, 7.12, 0.66], [6.12, 1.85, 5.24], [5.25, 10.0, 3.57], [10.34, 7.82, 2.95], [4.29, 7.18, 7.03], [10.55, 2.35, 2.12]], "O": [[10.4, 9.38, 4.38], [1.82, 5.87, 0.36], [3.16, 9.3, 3.52], [9.92, 3.65, 0.48], [0.57, 1.41, 0.12], [2.55, 4.75, 7.86], [7.76, 1.96, 6.72], [3.39, 8.68, 0.66], [6.95, 8.83, 4.59], [6.72, 2.94, 1.57], [6.69, 0.07, 9.22], [8.43, 9.69, 6.61], [0.22, 4.61, 5.72], [1.4, 3.86, 2.74], [1.39, 6.87, 3.92], [9.25, 3.28, 3.55], [8.77, 8.5, 9.87], [0.0, 7.12, 7.05], [9.7, 6.14, 1.58], [10.27, 1.28, 6.0], [1.31, 1.06, 3.05], [9.61, 0.59, 8.93], [5.41, 10.47, 5.95], [7.48, 0.84, 3.93], [4.08, 3.62, 2.27], [8.98, 1.02, 1.38], [5.03, 2.17, 10.0], [6.23, 7.93, 7.56], [8.35, 8.46, 2.2], [5.97, 7.56, 10.53], [3.04, 8.8, 6.46], [4.7, 5.01, 10.59], [8.13, 2.97, 9.35], [1.15, 8.82, 8.93], [8.43, 4.91, 6.7], [4.71, 1.34, 3.78], [6.37, 3.94, 4.82], [5.48, 8.08, 2.71], [10.59, 3.19, 8.1], [3.28, 4.06, 4.9], [4.38, 6.67, 5.0], [10.27, 5.75, 9.24], [7.52, 5.49, 10.02], [2.56, 3.55, 10.62], [3.61, 6.92, 9.04], [0.41, 9.08, 1.35], [5.37, 5.35, 7.76], [4.95, 2.27, 7.02], [8.81, 6.64, 4.14], [3.21, 0.79, 0.79], [2.32, 1.17, 5.68], [4.06, 9.79, 8.89], [6.82, 5.8, 2.55], [3.65, 6.23, 2.36], [6.05, 10.63, 1.64], [2.44, 1.41, 8.4]], "Zn": [[0.89, 0.15, 4.81], [1.14, 1.98, 7.14], [0.67, 5.04, 7.6], [6.57, 4.86, 6.44], [1.32, 8.37, 6.88], [9.6, 6.29, 5.77], [8.52, 4.96, 3.09], [6.98, 8.89, 9.09], [8.73, 4.71, 8.58], [7.93, 3.83, 0.44], [3.71, 3.71, 6.81], [10.23, 7.68, 8.87], [1.52, 4.98, 4.4], [8.63, 10.03, 4.47]]}}, "density": {"method": "The volume that VASP's r²SCAN+rVV10 gave after the learned potential's quench.", "known_error": "It was 4% from the measured density (root mean square) in 45 oxide glasses and dense films.", "g_per_cm3": 6.02}, "thermal_conductivity": {"method": "Calculated by the harmonic theory of Allen and Feldman, in r²SCAN+rVV10 without spin, by our plane-wave PAW DFT code. That relaxed the cell's atoms again at its volume, to 0.003 eV/Å, and found its force constants by perturbation theory, at 500 eV and Γ. They were interpolated to 4×4×4 wavevectors, with the long-ranged forces of the Born charges. A mode's diffusivity sums its couplings to the others by the heat flux, and we gave that sum's delta function a Gaussian's standard deviation of 1 meV, which is four spacings of the lower half of the modes. The modes have Bose–Einstein statistics, and the structure is frozen at every temperature. Anharmonicity, the long free paths of sound waves, any electrons' heat and a film's interfaces are left out.", "known_error": "It usually reads low, and it failed its check on films. For about 55 bulk oxide glasses at room temperature, it gave a median 0.8 of the measured value, and 0.65 to 1.1 for eight in ten. About a quarter of those were measured as diffusivities, which we multiplied by our own heat capacities. For 19 oxide and nitride films the median was 0.8 too, but that range was 0.5 to 1.6, and it predicted the changes between one laboratory's films no better than assuming none. In–Zn and In–Ga–Zn oxides read 0.45 to 0.75, and no oxide of Hf or Zr could be checked. Other temperatures are nearly unchecked, and the cold values can be much lower still, as Si₃N₄'s was at 100 K.", "at_300_k_w_per_m_k": 0.783, "along_x_y_and_z_at_300_k_w_per_m_k": [0.804, 0.746, 0.799], "by_temperature_w_per_m_k": {"100 K": 0.46, "150 K": 0.593, "200 K": 0.681, "250 K": 0.741, "300 K": 0.783, "400 K": 0.834, "500 K": 0.861, "600 K": 0.877}}, "dielectric_response": {"method": "Perturbation theory in r²SCAN+rVV10 by our DFT code, on a shifted 2×2×2 mesh, with the ions' part from the harmonic modes at Γ. One soft mode can dominate that part in a cell.", "known_error": "These weren't themselves checked against measurements. In 356 oxide cells both constants were a median 2% above those of a method in VASP, whose static constant erred by about 25% against measured oxides. That one was 1.6 to 1.8 times too high for five of nine films with much La or Zr, and only 0.4 to 0.6 of the four highest measured constants, those of Nb₂O₅, SrTa₂O₆, LaLuO₃ and a bismuth borate.", "electronic_dielectric_constant": 4.14, "static_dielectric_constant": 15.0, "mean_born_charges_e": {"Ga": 2.92, "In": 3.28, "O": -2.06, "Zn": 2.07}}, "run_times": ["r²SCAN+rVV10 relaxation, perturbation theory with a field and Allen–Feldman sums in our DFT code (98 atoms): 576 s on 16 vCPUs (AMD EPYC)."]}